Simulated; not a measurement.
{"formula": "MgPtSc2O6", "space_group": "R-3", "property": "phonon spectrum", "method": {"name": "harmonic phonons by finite displacements in r²SCAN", "program": "The DFT code for the forces and phonopy 4.13 for the interpolation, with our own scripts for the force constants and sums", "known_error": "In our tests of r²SCAN on insulators without moments, the highest optical frequency at Γ, without any longitudinal shift, was typically 1.3% from the measured one (91 crystals) and the entropy at 298 K 1.2% (62), with nine in ten within about 6 and 4%, but one soft polar mode was 30% too low."}, "notes": ["The force constants are from frozen waves at 4 distinct wavevectors, on a superlattice that is at least 10 Å across.", "The LO–TO splitting is from Born charges and ε∞ found by perturbation theory with r²SCAN.", "The optical frequencies at Γ are without the shift of the longitudinal modes.", "The sums over the modes are given whether or not the crystal survives to each temperature, and leave out anharmonicity and thermal expansion.", "An instability between the calculated wavevectors could be missed, as could a weak one to a uniform strain.", "The Debye temperature is that of a Debye spectrum with the same mean frequency, and can lie far from the usual one, which rests on the sound waves.", "The dispersion's lines are in the reciprocal axes of the conventional cell, and run from Γ up to the wave that doubles the primitive cell. A point with * is interpolated, which is least sure for the lowest branches, and can make a real mode imaginary. At ζ = 0 the longitudinal modes have their shift for that direction.", "Wavevectors q are in the reciprocal axes of the conventional cell.", "The values leave out spin–orbit coupling.", "The remaining notes are on the crystal's structure and ground state.", "In our tests on compounds of Rh, Ir, Pd, Pt or Au with oxygen or a halogen, the gap in r²SCAN was typically 30 to 50% narrower than HSE06's, which may itself be too wide."], "values": {"has_imaginary_modes": false, "highest_frequency_cm-1": 739, "optical_frequencies_at_gamma_cm-1": [222, 222, 223, 228, 288, 288, 300, 306, 306, 350, 350, 373, 375, 375, 394, 454, 454, 462, 474, 495, 495, 599, 599, 608, 647, 647, 677], "highest_longitudinal_frequency_at_gamma_cm-1": 739, "frequencies_at_zone_boundary_cm-1": {"q = (1/2, 0, 1/2)": [89, 113, 157, 158, 204, 218, 221, 235, 259, 280, 289, 320, 320, 353, 371, 381, 402, 418, 435, 460, 474, 476, 518, 539, 584, 615, 647, 668, 669, 711], "q = (0, 1/2, 1)": [107, 132, 159, 180, 194, 195, 214, 234, 239, 261, 275, 297, 358, 368, 377, 384, 386, 417, 427, 477, 480, 496, 510, 535, 580, 609, 655, 661, 664, 696], "q = (0, 0, 3/2)": [126, 126, 133, 133, 162, 173, 231, 238, 275, 275, 310, 310, 363, 363, 377, 382, 382, 419, 469, 469, 473, 473, 503, 521, 587, 587, 658, 658, 687, 691]}, "dispersion_cm-1": {"(ζ, 0, 0)": {"ζ = 0": [0, 0, 0, 222, 223, 228, 248, 288, 288, 300, 306, 324, 350, 350, 373, 375, 381, 394, 454, 454, 462, 474, 495, 549, 599, 608, 647, 647, 677, 739], "ζ = 3/4*": [112, 115, 138, 171, 180, 205, 223, 247, 257, 271, 290, 301, 345, 361, 375, 381, 404, 433, 448, 460, 482, 485, 503, 517, 589, 613, 620, 663, 688, 703], "ζ = 3/2": [107, 132, 159, 180, 194, 195, 214, 234, 239, 261, 275, 297, 358, 368, 377, 384, 386, 417, 427, 477, 480, 496, 510, 535, 580, 609, 655, 661, 664, 696]}, "(ζ, ζ, 0)": {"ζ = 0": [0, 0, 0, 222, 223, 228, 248, 288, 288, 300, 306, 324, 350, 350, 373, 375, 381, 394, 454, 454, 462, 474, 495, 549, 599, 608, 647, 647, 677, 739], "ζ = 1/3*": [103, 131, 141, 176, 177, 192, 209, 239, 253, 277, 301, 310, 355, 361, 371, 383, 385, 392, 434, 465, 489, 501, 505, 543, 590, 604, 635, 663, 674, 705], "ζ = 1/2": [107, 132, 159, 180, 194, 195, 214, 234, 239, 261, 275, 297, 358, 368, 377, 384, 386, 417, 427, 477, 480, 496, 510, 535, 580, 609, 655, 661, 664, 696]}, "(0, 0, ζ)": {"ζ = 0": [0, 0, 0, 222, 222, 223, 234, 288, 288, 306, 306, 309, 350, 350, 373, 375, 375, 452, 454, 454, 462, 495, 495, 515, 599, 599, 647, 647, 677, 700], "ζ = 3/4*": [74, 74, 102, 178, 178, 206, 226, 278, 283, 283, 316, 316, 355, 355, 375, 379, 379, 437, 459, 459, 481, 489, 489, 519, 585, 585, 657, 657, 685, 695], "ζ = 3/2": [126, 126, 133, 133, 162, 173, 231, 238, 275, 275, 310, 310, 363, 363, 377, 382, 382, 419, 469, 469, 473, 473, 503, 521, 587, 587, 658, 658, 687, 691]}}, "density_of_states": {"bin_width_cm-1": 40, "percent_of_modes": [0, 1, 4, 5, 7, 8, 7, 8, 5, 11, 5, 7, 8, 3, 4, 5, 7, 4, 0]}, "mean_frequency_cm-1": 386, "mean_frequency_by_element_cm-1": {"Mg": 327, "Pt": 200, "Sc": 280, "O": 462}, "debye_temperature_of_the_mean_frequency_K": 740, "widest_gap_cm-1": 30, "branch_groups": [{"branches": 24, "range_cm-1": [0, 549], "kinetic_energy_percent": {"O": 52, "Sc": 24, "Mg": 12, "Pt": 12}}, {"branches": 6, "range_cm-1": [579, 739], "kinetic_energy_percent": {"O": 94}}], "zero_point_energy_meV_per_atom": 71.7, "vibrational_free_energy_meV_per_atom": {"50 K": 72, "100 K": 71, "200 K": 64, "298 K": 51, "600 K": -25, "1000 K": -181}, "vibrational_entropy_J_per_K_mol_atoms": {"50 K": 0.6, "100 K": 3.0, "200 K": 9.9, "298 K": 16.4, "600 K": 31.1, "1000 K": 43.2}, "isochoric_heat_capacity_J_per_K_mol_atoms": {"50 K": 1.6, "100 K": 6.0, "200 K": 14.0, "298 K": 18.5, "600 K": 23.0, "1000 K": 24.2}, "isochoric_specific_heat_at_298_K_J_per_g_K": 0.456, "mean_on_site_force_constant_N_per_m": {"Mg": 168, "Pt": 689, "Sc": 252, "O": 224}, "rms_displacement_along_one_axis_at_298_K_Å": {"Mg": 0.072, "Pt": 0.052, "Sc": 0.068, "O": 0.073}, "rms_displacement_along_one_axis_at_0_K_Å": {"Mg": 0.049, "Pt": 0.025, "Sc": 0.041, "O": 0.053}, "rms_displacement_by_axis_at_298_K_Å": {"Mg": {"c": 0.084, "perpendicular to c": 0.065}, "Pt": {"c": 0.054, "perpendicular to c": 0.05}, "Sc": {"c": 0.079, "perpendicular to c": 0.062}, "O": {"c": 0.08, "perpendicular to c": 0.07}}}, "structure": {"cell": {"a": 5.329, "c": 13.891}, "sites": [["Mg", "3a", 0, 0, 0], ["Pt", "3b", 0, 0, 0.5], ["Sc", "6c", 0, 0, 0.2925], ["O", "18f", 0.0251, 0.3049, 0.5919]], "relaxed_in": "r²SCAN", "starting_structure": "a calculated one from the Alexandria database"}, "ground_state": {"method": "r²SCAN", "program": "dft", "energy_above_hull_meV_per_atom": 105, "magnetic_order": "none"}, "notes_on_the_results": {"notes": ["The zone's boundary is listed only where a wave doubles the cell. The softest mode there has 49% of its kinetic energy on Pt, 30% on Sc and 21% on O, and moves the atoms mostly along c."]}, "run_times": {"this_property": ["r²SCAN single point, 51 runs: from 17 s (10 atoms, 128 k-points) to 69 s (20 atoms, 64 k-points) on 4 vCPUs (Intel Xeon), summing to 35 min.", "r²SCAN DFPT permittivity and Born charges with their ground state (10 atoms, 5×5×5 k-mesh, further k-points of its own for the field's response): 6 s on 16 vCPUs (AMD EPYC).", "phonopy, phonon spectrum and thermal properties from given force constants (10 atoms): 7 s on 4 vCPUs (AMD EPYC).", "phonopy, phonon density of states from given force constants (10 atoms): 3 s on 4 vCPUs (AMD EPYC).", "phonopy, phonon dispersion from given force constants (10 atoms): 2 s on 4 vCPUs (AMD EPYC).", "Together these used 2.4 vCPU-hours."]}}